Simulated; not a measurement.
{"material": "amorphous SiO₂/largely crystalline HfO₂ with an oxide layer of 75% Na and 25% Mo", "family": "dipole layers between amorphous silica and largely crystalline hafnia", "design": {"dopant": "Na", "codopant": "Mo", "share": 25}, "added_cations_1e14_per_cm2": {"Mo": 1.81, "Na": 5.44}, "method": "Learned potentials made this structure. NEP89 quenched the two films, and PET-MAD relaxed them, and then, with every mass set to 25 u, melted the middle of the stack at 5000 K, held it at 3200 K for 4.5 ps, cooled it to 1400 K in 9 ps and then to 100 K, and relaxed it. r²SCAN at 500 eV (PAW, Γ point, dipole correction) then relaxed it for up to 12 steps, towards 0.12 eV/Å. Atoms tagged 0 stayed where the potentials put them, and those tagged 2 moved as one body. The undoped stacks' and crystalline oxides' values were calculated beforehand in the DFT code, with the same PAW files. A threshold shift is the vacuum step of a blank, which is the same stack with a layer of HfO₂, less this stack's.", "check_against_measurements": "This method missed its check: for six elements, differences between mean shifts were 0.32 V off, where 0.25 was allowed and predicting no change gives 0.44. That supports a large change's direction, and not its size. The other quantities are unchecked. No measured shift was compared for Mo. No measured shift was compared for Na.", "limits": "There is no silicon channel, gate metal or fixed charge, and the layer was put at the interface by hand. The potentials have no explicit long-range electrostatics. PET-MAD's energies favour large dipoles more than r²SCAN's do, so it probably exaggerates differences between layers. The slab's free faces can set its gap. The melt's height is fixed by an assumed volume for each oxide, which the added thickness mostly repeats.", "note": "This is one small glass. Its step scatters from glass to glass by 0.6 to 1.2 V, depending on the layer, so only the mean of many is a prediction. A state's shares are as the DFT code divides it among the atoms, and another division would give other shares.", "zero_of_the_shifts": "The blank only adds HfO₂ to HfO₂, which should shift nothing, yet its vacuum step lies 0.26 ± 0.05 V from that of the stack with no layer, for an unknown cause. So the zero of these shifts is unsure by about that much, and those from the blank were mostly more negative than the measured ones.", "threshold_shift_of_all_cells_V": {"mean": -1.388, "standard_error": 0.07, "cells": 127, "mean_from_the_stack_with_no_layer": -1.122}, "r2SCAN": {"vacuum_step_hafnia_less_silica_eV": -2.125, "slab_gap_eV": 1.716, "highest_filled_state_shares": {"Si": 0.05, "O": 0.93, "Hf": 0.0, "Na": 0.02, "Mo": 0.0}, "lowest_empty_state_shares": {"Si": 0.0, "O": 0.36, "Hf": 0.05, "Na": 0.0, "Mo": 0.59}, "threshold_shift_V": -0.18, "largest_force_left_eV_per_angstrom": 0.108, "dopants": {"Mo": {"effective_coordination_number": 4.37, "oxygen_bond_angstrom": 1.8, "share_of_its_oxygens_on_Si": 0.11, "share_of_its_oxygens_on_Hf": 0.56}, "Na": {"effective_coordination_number": 4.24, "oxygen_bond_angstrom": 2.39, "share_of_its_oxygens_on_Si": 0.59, "share_of_its_oxygens_on_Hf": 0.53}}, "Si_O_Si_bridges": 40, "oxygens_on_one_Si": 16, "O_O_bonds": 0}, "structure_from_the_learned_potentials": {"cell_angstrom": [10.5, 10.5, 29.0], "elements": "Si O Si Si Si O O Si O O Si O O O O O Si O Si O O O O Si O Si Si O O O O Si O O O Si Si Si O O O Si Si Si Si O Si O O O O O O Si O O Si O O O O O O O O O Si O O Si O O Hf Hf O O O O Hf O Hf O O O O O O O Hf O O O O Hf Hf O O O Hf Hf O O Hf Hf O O O Hf O O O O O O O Hf Hf O Hf O O O O O O O O Hf O Hf O Hf Hf O O Hf O Hf O Hf O Hf Hf O O Na Na O Na O Na Na O O Na O O Mo O Mo O", "tags": "00010100000110000111010101100011010000111011011010101100001101001110101121222121112211121121222212212221221122112221221111221112121121122122111111111111111111111", "positions_angstrom": [[4.517, 4.554, 6.272], [3.075, 4.313, 6.965], [4.161, 9.939, 6.289], [10.493, 5.794, 17.025], [8.043, 7.101, 6.355], [4.3, 0.539, 10.284], [4.951, 3.144, 5.616], [3.866, 0.668, 8.77], [1.1, 3.578, 8.632], [8.564, 9.489, 8.721], [5.426, 1.963, 6.632], [10.438, 7.247, 8.911], [0.331, 8.596, 10.75], [9.339, 2.092, 8.36], [1.422, 2.11, 6.525], [8.844, 5.83, 5.758], [1.598, 0.598, 7.105], [3.47, 7.974, 16.814], [4.32, 0.888, 11.882], [8.304, 7.775, 10.709], [9.036, 8.365, 6.417], [3.587, 4.78, 10.925], [6.899, 2.22, 7.198], [5.435, 6.573, 13.362], [2.257, 0.732, 8.584], [4.011, 6.292, 10.625], [9.412, 8.346, 9.759], [7.51, 6.721, 7.852], [4.508, 1.939, 7.986], [8.569, 0.456, 6.463], [0.663, 5.884, 11.116], [1.026, 7.184, 10.19], [5.689, 4.797, 7.379], [6.647, 4.4, 15.946], [2.621, 10.382, 6.07], [6.006, 6.187, 8.151], [9.541, 4.578, 6.474], [8.461, 1.982, 6.979], [2.846, 9.34, 14.655], [5.422, 6.188, 9.695], [4.538, 6.948, 12.023], [9.264, 9.726, 7.253], [2.967, 3.67, 11.938], [5.227, 4.064, 15.174], [1.624, 3.633, 7.079], [2.468, 1.446, 14.983], [2.296, 0.193, 13.973], [5.227, 0.574, 5.818], [6.976, 6.768, 13.124], [0.638, 4.596, 6.214], [1.47, 3.318, 11.412], [5.017, 7.252, 7.43], [2.909, 0.319, 12.511], [3.406, 7.946, 15.217], [9.304, 4.631, 8.107], [4.519, 5.859, 5.281], [5.155, 7.275, 5.804], [0.322, 10.137, 7.298], [2.424, 6.762, 14.737], [4.885, 7.568, 14.582], [6.736, 7.377, 5.42], [10.061, 4.502, 13.054], [4.384, 8.617, 5.383], [4.37, 9.854, 7.929], [2.691, 7.111, 10.037], [9.637, 3.76, 10.524], [0.226, 4.365, 11.631], [8.979, 3.137, 5.957], [5.599, 0.28, 12.554], [10.008, 3.449, 8.992], [4.072, 2.511, 11.972], [8.776, 9.027, 14.099], [3.682, 2.961, 22.199], [1.875, 7.094, 19.493], [8.925, 1.55, 21.714], [3.684, 1.588, 23.673], [1.934, 4.079, 21.897], [5.557, 5.454, 18.031], [0.183, 2.964, 22.194], [5.409, 2.674, 17.907], [5.25, 1.654, 19.606], [10.448, 5.72, 15.417], [5.43, 1.55, 21.713], [3.679, 6.848, 23.644], [0.361, 2.794, 20.032], [1.202, 4.635, 17.199], [10.259, 9.98, 16.426], [1.937, 9.335, 21.885], [1.915, 4.965, 15.047], [3.78, 0.207, 19.808], [7.182, 4.409, 23.717], [0.656, 7.184, 17.671], [3.678, 4.406, 23.719], [0.185, 8.218, 22.165], [5.43, 5.557, 23.283], [8.93, 4.076, 21.902], [5.17, 2.455, 15.041], [3.688, 9.644, 23.703], [8.935, 0.294, 23.291], [1.801, 4.048, 19.09], [5.43, 4.076, 21.907], [0.184, 4.409, 23.712], [7.185, 8.215, 22.169], [10.411, 9.247, 18.314], [0.181, 6.848, 23.637], [5.428, 6.804, 21.691], [3.494, 2.785, 20.105], [8.968, 6.496, 19.561], [5.439, 9.333, 21.888], [1.934, 6.808, 21.687], [0.022, 8.058, 20.059], [6.024, 10.361, 18.931], [7.179, 1.59, 23.674], [0.186, 9.646, 23.703], [0.184, 1.59, 23.664], [4.031, 9.29, 18.239], [3.686, 8.216, 22.167], [7.179, 6.849, 23.646], [6.987, 4.019, 17.994], [1.954, 9.336, 18.637], [7.129, 2.523, 20.023], [0.152, 0.362, 19.532], [8.926, 6.805, 21.688], [7.189, 9.645, 23.708], [7.366, 5.292, 19.717], [3.074, 5.517, 19.3], [8.54, 10.422, 18.712], [1.934, 5.557, 23.276], [3.821, 7.901, 19.943], [7.179, 2.962, 22.2], [2.242, 2.205, 18.004], [3.698, 2.041, 16.43], [8.932, 5.556, 23.278], [8.687, 8.004, 18.021], [8.636, 2.767, 17.885], [5.437, 0.294, 23.292], [1.938, 1.552, 21.712], [9.061, 1.782, 19.481], [8.934, 9.334, 21.886], [1.937, 0.294, 23.289], [9.048, 5.47, 17.707], [2.008, 1.043, 19.667], [5.595, 6.611, 19.551], [5.753, 8.031, 18.012], [0.437, 5.517, 19.696], [6.787, 8.966, 11.852], [6.322, 0.577, 14.588], [7.231, 7.88, 20.04], [9.334, 6.823, 13.323], [0.661, 0.038, 13.739], [8.767, 3.743, 14.752], [6.422, 6.765, 16.151], [5.167, 5.024, 13.863], [2.597, 4.242, 13.407], [7.591, 5.756, 11.08], [4.227, 0.253, 16.946], [8.675, 1.262, 14.697], [7.235, 9.253, 18.058], [7.168, 9.674, 16.404], [9.66, 10.339, 14.756], [3.716, 4.247, 15.947]]}, "structure_after_r2SCAN": {"cell_angstrom": [10.5, 10.5, 29.0], "elements": "Si O Si Si Si O O Si O O Si O O O O O Si O Si O O O O Si O Si Si O O O O Si O O O Si Si Si O O O Si Si Si Si O Si O O O O O O Si O O Si O O O O O O O O O Si O O Si O O Hf Hf O O O O Hf O Hf O O O O O O O Hf O O O O Hf Hf O O O Hf Hf O O Hf Hf O O O Hf O O O O O O O Hf Hf O Hf O O O O O O O O Hf O Hf O Hf Hf O O Hf O Hf O Hf O Hf Hf O O Na Na O Na O Na Na O O Na O O Mo O Mo O", "tags": "00010100000110000111010101100011010000111011011010101100001101001110101121222121112211121121222212212221221122112221221111221112121121122122111111111111111111111", "positions_angstrom": [[4.517, 4.554, 6.272], [3.075, 4.313, 6.965], [4.161, 9.939, 6.289], [10.129, 6.342, 16.552], [8.043, 7.101, 6.355], [4.344, 0.559, 10.266], [4.951, 3.144, 5.616], [3.866, 0.668, 8.77], [1.1, 3.578, 8.632], [8.564, 9.489, 8.721], [5.426, 1.963, 6.632], [10.354, 7.27, 8.888], [0.31, 8.62, 10.721], [9.339, 2.092, 8.36], [1.422, 2.11, 6.525], [8.844, 5.83, 5.758], [1.598, 0.598, 7.105], [3.042, 8.281, 16.61], [4.348, 1.058, 11.819], [8.302, 7.863, 10.785], [9.036, 8.365, 6.417], [3.62, 4.959, 10.783], [6.899, 2.22, 7.198], [5.19, 7.055, 13.248], [2.257, 0.732, 8.584], [3.971, 6.481, 10.491], [9.379, 8.372, 9.759], [7.51, 6.721, 7.852], [4.508, 1.939, 7.986], [8.569, 0.456, 6.463], [0.703, 5.922, 11.057], [0.995, 7.229, 10.108], [5.689, 4.797, 7.379], [6.374, 4.819, 15.705], [2.621, 10.382, 6.07], [6.006, 6.187, 8.151], [9.541, 4.578, 6.474], [8.461, 1.982, 6.979], [2.315, 9.626, 14.501], [5.443, 6.299, 9.68], [4.412, 7.3, 11.82], [9.264, 9.726, 7.253], [3.077, 3.828, 11.804], [4.928, 4.52, 14.946], [1.624, 3.633, 7.079], [2.167, 1.804, 14.713], [2.046, 0.522, 13.741], [5.227, 0.574, 5.818], [6.747, 7.327, 13.18], [0.638, 4.596, 6.214], [1.616, 3.351, 11.27], [5.017, 7.252, 7.43], [2.902, 0.562, 12.406], [2.981, 8.235, 15.002], [9.304, 4.631, 8.107], [4.519, 5.859, 5.281], [5.155, 7.275, 5.804], [0.322, 10.137, 7.298], [2.089, 7.027, 14.413], [4.501, 7.997, 14.41], [6.736, 7.377, 5.42], [10.506, 4.497, 13.129], [4.384, 8.617, 5.383], [4.37, 9.854, 7.929], [2.632, 7.206, 9.843], [9.718, 3.757, 10.564], [0.39, 4.379, 11.561], [8.979, 3.137, 5.957], [5.604, 0.487, 12.549], [10.008, 3.449, 8.992], [4.202, 2.692, 11.804], [8.481, 9.708, 13.659], [3.4, 3.475, 21.818], [1.59, 7.617, 19.058], [8.643, 2.064, 21.332], [3.402, 2.103, 23.292], [1.653, 4.593, 21.515], [5.234, 5.874, 17.749], [-0.099, 3.478, 21.813], [5.126, 3.097, 17.555], [4.96, 2.117, 19.248], [10.0, 6.304, 14.956], [5.149, 2.064, 21.332], [3.398, 7.362, 23.263], [0.087, 3.314, 19.655], [0.776, 5.107, 16.705], [9.995, 10.502, 16.014], [1.655, 9.85, 21.504], [1.466, 5.222, 14.555], [3.471, 0.688, 19.393], [6.901, 4.923, 23.336], [0.316, 7.684, 17.255], [3.397, 4.92, 23.338], [-0.096, 8.733, 21.784], [5.149, 6.071, 22.902], [8.649, 4.59, 21.521], [4.901, 2.912, 14.733], [3.406, 10.159, 23.322], [8.653, 0.808, 22.91], [1.452, 4.563, 18.598], [5.148, 4.591, 21.526], [-0.097, 4.923, 23.33], [6.903, 8.729, 21.788], [10.123, 9.756, 17.907], [-0.1, 7.363, 23.256], [5.146, 7.318, 21.31], [3.21, 3.275, 19.723], [8.714, 7.001, 19.166], [5.158, 9.847, 21.507], [1.653, 7.322, 21.306], [-0.274, 8.575, 19.668], [5.737, 10.828, 18.631], [6.898, 2.105, 23.293], [-0.095, 10.16, 23.322], [-0.098, 2.104, 23.283], [3.724, 9.742, 17.84], [3.405, 8.73, 21.785], [6.898, 7.363, 23.264], [6.687, 4.482, 17.726], [1.652, 9.77, 18.282], [6.843, 3.05, 19.631], [-0.101, 0.914, 19.04], [8.645, 7.319, 21.306], [6.907, 10.16, 23.327], [7.103, 5.828, 19.38], [2.715, 6.01, 18.839], [8.248, 10.907, 18.412], [1.652, 6.071, 22.894], [3.544, 8.384, 19.58], [6.898, 3.477, 21.819], [1.941, 2.71, 17.606], [3.43, 2.481, 16.086], [8.65, 6.071, 22.896], [8.404, 8.506, 17.63], [8.39, 3.269, 17.513], [5.156, 0.809, 22.911], [1.656, 2.066, 21.33], [8.794, 2.277, 19.098], [8.653, 9.848, 21.504], [1.656, 0.809, 22.908], [8.707, 6.003, 17.291], [1.738, 1.585, 19.295], [5.316, 7.123, 19.178], [5.465, 8.497, 17.596], [0.122, 6.029, 19.274], [6.846, 9.311, 11.835], [6.224, 1.158, 14.482], [6.945, 8.422, 19.653], [9.17, 7.558, 13.007], [0.437, 0.532, 13.295], [8.582, 4.23, 14.756], [6.537, 7.238, 15.728], [5.002, 5.482, 13.646], [2.68, 4.484, 13.211], [7.195, 6.059, 11.207], [3.988, 0.66, 16.546], [8.548, 1.912, 14.346], [6.94, 9.727, 17.756], [6.908, 10.204, 16.117], [9.453, 10.94, 14.349], [3.412, 4.646, 15.696]]}, "run_times": ["melt and quench of 2 cells with the learned potential PET-MAD, 64 runs (161 atoms): 1,928 to 7,036 s each on 4 vCPUs (AMD EPYC, Intel Xeon).", "r²SCAN relaxation, 127 runs (161 atoms): 103 to 718 s each on 16 vCPUs (AMD EPYC, Intel Xeon).", "HSE06 single point, 4 runs (161 atoms): 745 to 790 s each on 16 vCPUs (AMD EPYC, Intel Xeon)."]}